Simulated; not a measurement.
{"formula": "Be2B24C", "space_group": "C222", "property": "refractive index and optical absorption", "method": {"name": "r²SCAN by independent particles, moved to HSE06's gap, without excitons, local fields, phonons or spin–orbit coupling", "program": "dft", "known_error": "In our tests on 54 crystals with direct gaps over 1.2 eV, it missed the refractive index measured below the gap by 3% on average, while Abbe numbers were about a quarter too high, and absorption near the edge was often only half the measured."}, "notes": ["The onsets share the error of HSE06's gap. In our tests on 150 semiconductors to which it gave 1 to 4 eV, HSE06 missed the measured gap by 0.3 eV on average, and was up to about 1 eV too narrow in ionic ones.", "Coordinates of k are in the reciprocal axes of the conventional cell.", "The remaining notes are on the crystal's structure and ground state.", "The gap in r²SCAN is typically 20 to 30% too narrow, by our tests."], "structure": {"cell": {"a": 12.26, "b": 12.416, "c": 5.053}, "sites": [["Be", "2a", 0, 0, 0], ["Be", "2c", 0.5, 0, 0.5], ["Be", "4k", 0.25, 0.25, 0.645], ["B", "8l", 0.0053, 0.252, 0.3341], ["B", "8l", 0.0443, 0.1362, 0.1506], ["B", "8l", 0.044, 0.3696, 0.1561], ["B", "8l", 0.0959, 0.1817, 0.8363], ["B", "8l", 0.0957, 0.3251, 0.8392], ["B", "8l", 0.1279, 0.0439, 0.3443], ["B", "8l", 0.1293, 0.2519, 0.1293], ["B", "8l", 0.135, 0.4555, 0.3484], ["B", "8l", 0.1731, 0.0927, 0.6626], ["B", "8l", 0.1802, 0.4075, 0.6658], ["B", "8l", 0.2477, 0.0054, 0.1647], ["B", "8l", 0.2478, 0.1258, 0.375], ["C", "4k", 0.25, 0.25, 0.2649]], "relaxed_in": "r²SCAN", "starting_structure": "a guess, made by putting other elements into another crystal's structure, and relaxing or resizing it with learned potentials"}, "values": {"refractive_index_at_long_wavelengths": 2.82, "electronic_permittivity": 7.98, "refractive_index_at_589_nm": 2.95, "refractive_index_at_589_nm_by_polarisation": {"along a": 2.95, "along b": 3.0, "along c": 2.91}, "birefringence_at_long_wavelengths": 0.08, "birefringence_at_589_nm": 0.094, "abbe_number": 19, "onset_of_direct_absorption_at_1_per_μm_eV": 3.46, "onset_above_band_gap_eV": 0.21, "onset_of_direct_absorption_at_10_per_μm_eV": 4.1, "direct_absorption_at_589_nm_per_μm": 0, "efficiency_of_an_ideal_solar_cell_0.5_μm_thick_by_direct_absorption_percent": 1.6}, "ground_state": {"method": "r²SCAN", "program": "dft", "energy_above_hull_meV_per_atom": 0, "magnetic_order": "none"}, "notes_on_the_results": {"notes": ["Every transition is moved up by 0.52 eV, which makes the least direct gap 3.25 eV, as in HSE06. That is also its band gap.", "The transition across r²SCAN's least direct gap, at the zone-boundary point k = (0, 1, 0.5), is weak: its Kane energy 2|p|²/m is 0.05 eV, as a mean over polarisations (0.00 along a, 0.00 along b and 0.14 along c). The first transition at that point whose mean Kane energy is 1 eV or more lies 0.04 eV higher.", "Some polarisation reaches 1 per μm at 3.35 eV, and at 3.70 eV all of them do, a spread of 0.35 eV. By axis, it is first reached at 3.45 eV along a, 3.35 eV along b and 3.70 eV along c.", "Up to 10 eV, the mean ε₂, smoothed by 0.1 eV, has a peak of 13 at 6.5 eV.", "The remaining notes are on the crystal's structure and ground state.", "The crystal's relaxation began in space group C2 with 54 atoms in the primitive cell, and ended within 0.03 Å of the higher symmetry of space group C222."]}, "run_times": {"this_property": ["HSE06 single point with band energies (54 atoms, 36 k-points, bands at 5 k-points): 78 s on 16 vCPUs (Intel Xeon).", "r²SCAN single point with independent-particle optics (54 atoms, 48 k-points, 12-point k-mesh for the optics, 189 bands, k·p interpolation between the k-points): 38 s on 16 vCPUs (Intel Xeon).", "r²SCAN single point with independent-particle optics (54 atoms, 48 k-points, 1 k-point for the optics, 70 empty bands): 16 s on 16 vCPUs (Intel Xeon).", "Together these used 35 vCPU-minutes."]}}